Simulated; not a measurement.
{"formula": "TbHoZn2As2O2", "space_group": "P4mm", "property": "orbital make-up of the electronic states", "method": {"name": "r²SCAN, with Löwdin's projections of the states", "program": "our DFT code", "known_error": "In our tests on 61 crystals, our DFT code and VASP agreed within 0.05 eV on a centre and 1 point on a share nine times in ten, but another choice of orbitals often changes a share by 10 to 60% of itself, and typically moves a centre by 0.1 eV, or by 0.3 for an early metal's d and 0.7 for a metal's p."}, "notes": ["Our DFT code projects the states on free atoms' orbitals, made orthogonal by Löwdin's method, and our own script averages over energy, so counts and shares are approximate.", "A shell's centre is the mean energy of the middle 80% of its filled states, over all its element's atoms, and its marks are the means around their 10% and 90% points. Its count includes its share of the bonds, so a formally empty shell has one too.", "What a shell has below the lowest energy that is counted, as in the 2s bands of N, O and F, is left out, so its count can be short.", "In our tests against measurement (in arXiv:1505.05245 and arXiv:2007.11150), r²SCAN put the d states of Zn and Cd 1.6 to 3.2 eV too high.", "Energies are from the valence-band top, and states are counted down to −12 eV, or −17 for Zn 3d and As 4s. A shell may have gaps between its marks, so its centre is a mean and needn't be a level. Weight in a distant band can pull a mark far out, and the centre too.", "The shares of the highest filled and the lowest empty state are means over any states that are degenerate with them. Those within 0.3 eV can differ, since a flatter band nearby can outweigh that state.", "The d shells of Tb and Ho are wide enough to take in part of the neighbours' states, so their weight in the filled states can be too high.", "The remaining notes are on the crystal's structure and ground state.", "Tb and Ho are calculated as trivalent, with their 4f electrons held in the core, so those moments and levels are left out. Their PAW files are pslibrary's, regenerated with an added f projector that was set by agreement with VASP.", "Tb's filled 4f level can really lie above the anions' bands, and narrow the gap greatly.", "The gap in r²SCAN is typically 20 to 30% too narrow, by our tests."], "caution": "Some of these results are doubtful; see the notes after them.", "values": {"filled_shells": {"Tb 5d": {"electrons_per_atom": 1.4, "centre_eV": -4.62, "lower_mark_eV": -7.5, "upper_mark_eV": -2.1}, "Ho 5d": {"electrons_per_atom": 1.4, "centre_eV": -4.65, "lower_mark_eV": -7.5, "upper_mark_eV": -2.1}, "Zn 3d": {"electrons_per_atom": 10.0, "centre_eV": -7.56, "lower_mark_eV": -7.9, "upper_mark_eV": -7.2}, "As 4s": {"electrons_per_atom": 1.7, "centre_eV": -10.89, "lower_mark_eV": -12.1, "upper_mark_eV": -5.5}, "As 4p": {"electrons_per_atom": 4.5, "centre_eV": -2.77, "lower_mark_eV": -6.0, "upper_mark_eV": -0.8}, "O 2p": {"electrons_per_atom": 4.9, "centre_eV": -4.42, "lower_mark_eV": -5.6, "upper_mark_eV": -3.0}}, "shares_within_0.3_eV_of_the_valence_band_top_percent": {"As 4p": 84, "Zn 3d": 4, "O 2p": 3, "Tb 5d": 3, "Ho 5d": 3, "the rest": 3}, "shares_within_0.3_eV_of_the_conduction_band_bottom_percent": {"Ho 5d": 24, "Tb 5d": 20, "As 4p": 5, "O 2p": 4, "As 4s": 3, "Zn 3d": 1, "the rest": 44}, "shares_of_the_highest_filled_state_percent": {"As 4p": 84, "O 2p": 5, "Zn 3d": 4, "Tb 5d": 3, "Ho 5d": 3, "the rest": 1}, "shares_of_the_lowest_empty_state_percent": {"Ho 5d": 15, "Tb 5d": 14, "As 4s": 7, "O 2p": 3, "As 4p": 2, "Zn 3d": 1, "the rest": 58}}, "structure": {"cell": {"a": 3.929, "c": 8.862}, "sites": [["Tb", "1a", 0, 0, 0], ["Ho", "1b", 0.5, 0.5, 0.2448], ["Zn", "2c", 0.5, 0, 0.6235], ["As", "1a", 0, 0, 0.4429], ["As", "1b", 0.5, 0.5, 0.8049], ["O", "2c", 0.5, 0, 0.1257]], "relaxed_in": "r²SCAN", "starting_structure": "a calculated one from the Open Quantum Materials Database"}, "ground_state": {"method": "r²SCAN", "program": "our DFT code", "energy_above_hull_meV_per_atom": 0, "magnetic_order_without_4f_moments": "none"}, "notes_on_the_results": {"notes": ["The rest of the states lies in shells that aren't named, such as most elements' outer s, or in no orbital, as between the atoms. At the conduction-band bottom it is so large that the named shells are a poor description. Most metals' empty p shells aren't projected on, so their neighbours' counts and shares take in part of that weight."]}, "run_times": {"this_property": ["Our DFT code, r²SCAN single point with density of states (8 atoms, 147 k-points, 1,372-point k-mesh for the density of states): 19 s on 16 vCPUs (Intel Xeon)."]}}